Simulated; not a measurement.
{"formula": "BaSrYNbO6", "space_group": "F-43m", "property": "refractive index and optical absorption", "method": {"name": "r²SCAN by independent particles, moved to HSE06's gap, without excitons, local fields, phonons or spin–orbit coupling", "program": "dft", "known_error": "In our tests on 54 crystals with direct gaps over 1.2 eV, it missed the refractive index measured below the gap by 3% on average, while Abbe numbers were about a quarter too high, and absorption near the edge was often only half the measured."}, "notes": ["The onsets share the error of HSE06's gap. In our tests on 35 oxides of early transition metals to which it gave over 4 eV, HSE06's gap was always wider than the measured one, mostly an edge of absorption, by 1.0 eV on average.", "The remaining notes are on the crystal's structure and ground state.", "In a wide-gap oxide of Ti, V, Nb, Ta, Mo or W, the gap in r²SCAN is typically 0 to 15% below the measured edge of absorption, by our tests."], "values": {"refractive_index_at_long_wavelengths": 2.02, "electronic_permittivity": 4.1, "refractive_index_at_589_nm": 2.07, "abbe_number": 31, "onset_of_direct_absorption_at_1_per_μm_eV": 4.81, "onset_above_band_gap_eV": 0.3, "onset_of_direct_absorption_at_10_per_μm_eV": 5.01, "direct_absorption_at_589_nm_per_μm": 0, "efficiency_of_an_ideal_solar_cell_0.5_μm_thick_by_direct_absorption_percent": 0.0}, "structure": {"cell": {"a": 8.404}, "sites": [["Ba", "4a", 0, 0, 0], ["Sr", "4b", 0.5, 0.5, 0.5], ["Y", "4c", 0.25, 0.25, 0.25], ["Nb", "4d", 0.75, 0.75, 0.75], ["O", "24g", 0.5136, 0.25, 0.25]], "relaxed_in": "r²SCAN", "starting_structure": "a calculated one from the Materials Project"}, "ground_state": {"method": "r²SCAN", "program": "dft", "energy_above_hull_meV_per_atom": 38, "magnetic_order": "none"}, "notes_on_the_results": {"notes": ["Every transition is moved up by 0.97 eV, which makes the least direct gap 4.51 eV, as in HSE06. That is also its band gap.", "The transition across r²SCAN's least direct gap, at Γ, is forbidden or nearly so: its Kane energy 2|p|²/m is under 0.01 eV. The first transition at that point whose mean Kane energy is 1 eV or more lies 0.30 eV higher.", "Up to 12 eV, the mean ε₂, smoothed by 0.1 eV, has peaks of 6.5 at 6.3 eV, 4.9 at 8.5 eV, 5.3 at 9.5 eV and 6.0 at 10.9 eV.", "The remaining notes are on the crystal's structure and ground state.", "Another structure of this formula, one from the Materials Project in space group P-1, lies 25 meV per atom below the crystal."]}, "run_times": {"this_property": ["HSE06 single point (10 atoms, 4×4×4 k-mesh): 11 s on 16 vCPUs (AMD EPYC).", "r²SCAN single point with independent-particle optics (10 atoms, 5×5×5 k-mesh, 92 bands, k·p interpolation between the k-points): 21 s on 4 vCPUs (AMD EPYC).", "r²SCAN single point with independent-particle optics (10 atoms, 5×5×5 k-mesh, 1 k-point for the optics, 39 empty bands): 7 s on 4 vCPUs (AMD EPYC).", "Together these used 4.8 vCPU-minutes."]}}